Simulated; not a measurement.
{"formula": "Cu2GeTe2", "space_group": "C2/c", "property": "plasma frequency and Fermi velocity", "method": {"name": "r²SCAN+rVV10", "program": "The DFT code and BoltzTraP2 26.3.1", "known_error": "In our tests on 28 metals, its plasma frequencies missed the measured ones by 13% in the median and were mostly too high, most of all in the magnets Fe and FeSn, at 1.7 and 2.6 times the measured."}, "notes": ["The remaining notes are on the crystal's structure and ground state.", "r²SCAN+rVV10 puts Cu's and Ag's filled d levels too high, so such a compound's gap is typically 0.6 to 1.1 eV too narrow, and can close."], "caution": "Some of these results are doubtful; see the notes after them.", "structure": {"cell": {"a": 8.145, "b": 12.682, "c": 5.893, "beta": 128.71}, "sites": [["Cu", "8f", 0.1797, 0.0223, 0.0855], ["Ge", "4e", 0, 0.4043, 0.25], ["Te", "4e", 0, 0.1389, 0.25], ["Te", "4e", 0, 0.6314, 0.25]], "relaxed_in": "r²SCAN+rVV10", "starting_structure": "a calculated one from the Alexandria database"}, "values": {"plasma_frequency_eV": null, "rms_fermi_velocity_1e5_m_per_s": null, "resistivity_times_mean_free_path_1e-16_ohm_m2": null}, "ground_state": {"method": "r²SCAN+rVV10", "program": "dft", "energy_above_hull_meV_per_atom": 133, "magnetic_order": "none"}, "notes_on_the_results": {"notes": ["BoltzTraP2 interpolated the bands from 1914 irreducible k-points. The sums over the Fermi surface are at 300 K, without spin–orbit coupling. The plasma frequency is Drude's, unscreened. All electrons are taken to have one mean free path λ, which isn't calculated. Correlations that make electrons heavier are left out. The figures below failed a check, so they are only a guide, and aren't given as values.", "The plasma frequency is 0.36 eV at 12° from the normal to the bc plane, 0.21 at 12° from c and 0.19 along b, with a root mean square of 0.26. The root-mean-square velocity is 2.35 × 10⁵ m/s. On their own k-mesh, these sums have 0.012 states per eV and atom at the Fermi level.", "The resistivity times λ is 1100 × 10⁻¹⁶ Ω m² at 18° from the normal to the bc plane, 2700 at 18° from c and 2800 along b, with a harmonic mean of 1800. A product of over 999 isn't given as a value, since it is only rough, and the k-mesh's noise can make it far too low.", "With under 0.02 states per eV and atom at the Fermi level the sums are unsure, since the k-meshes may miss or misjudge such small pockets of carriers. The valence and conduction bands overlap by next to nothing, if at all, so the number of carriers depends strongly on the temperature.", "A plasma frequency under 0.2 eV may be mostly the k-mesh's noise."]}, "run_times": {"this_property": ["r²SCAN+rVV10 single point with band energies, 8 runs (10 atoms, 189 k-points): from 13 s (bands at 93 k-points) to 73 s (bands at 320 k-points) on 16 vCPUs, summing to 4.9 min.", "BoltzTraP2, band interpolation and Boltzmann transport, 4 runs (10 atoms, 3 bands): from 4 s (93 irreducible k-points) to 24 s (1,914 irreducible k-points) on 4 vCPUs (AMD EPYC), summing to 38 s.", "Together these used 81 vCPU-minutes."]}}